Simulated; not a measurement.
{"formula": "Sc6Rh5Au", "space_group": "Cmmm", "property": "Bader charges", "method": {"name": "r²SCAN, with Bader's analysis of the density", "program": "our DFT code", "known_error": "In our tests on over 100 crystals, our DFT code's and VASP's mean charges of an element differed by 0.01 e in the median, and by about 0.3 e at most, in perchlorates, where our DFT code's match a calculation with all the electrons."}, "notes": ["Sites are numbered by element in the order of the structure's list, and are given only where an element's atoms differ by 0.05 e or more.", "A Bader charge is not an oxidation state: in a salt it's usually smaller, and in an alloy it also counts how the atoms share the space.", "Our own script averages the atoms' charges, and gives any maximum of the density on a bond between two like atoms of a non-metal or metalloid to those atoms.", "Electrons between the atoms, as in an electride, count as an atom's unless the density has a maximum there.", "The values leave out spin–orbit coupling."], "values": {"mean_charges_e": {"Sc": 1.59, "Rh": -1.58, "Au": -1.6}, "charges_of_unlike_sites_e": {"Rh1": -1.56, "Rh2": -1.63, "Rh3": -1.56}, "mean_basin_volumes_Å3": {"Sc": 10.2, "Rh": 23.5, "Au": 25.2}}, "structure": {"cell": {"a": 4.598, "b": 13.789, "c": 6.443}, "sites": [["Sc", "4k", 0, 0, 0.2432], ["Sc", "8n", 0, 0.3303, 0.248], ["Rh", "2b", 0.5, 0, 0], ["Rh", "4i", 0, 0.1661, 0], ["Rh", "4j", 0, 0.1671, 0.5], ["Au", "2c", 0.5, 0, 0.5]], "relaxed_in": "r²SCAN", "starting_structure": "a calculated one from the Alexandria database"}, "ground_state": {"method": "r²SCAN", "program": "our DFT code", "energy_above_hull_meV_per_atom": 35, "magnetic_order": "none"}, "run_times": {"this_property": ["Our DFT code, r²SCAN single point with Bader charges (12 atoms, 432 k-points): 48 s on 4 vCPUs (AMD EPYC)."]}}